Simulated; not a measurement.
{"formula": "KMo3O9", "space_group": "C2/m", "property": "the paramagnet's gap, local moments and mass enhancement, from its d electrons' repulsion", "method": {"name": "DFT+DMFT, starting from the crystal as relaxed in r²SCAN+U (U = 2.7 eV on Mo)", "program": "w2dynamics 1.1.5; Quantum ESPRESSO 7.5; TRIQS 4.0.2", "settings": {"double_counting": "following", "kelvin": 600, "anion_u": true}, "run_in": "r²SCAN+DMFT at 600 K", "by_quantity": ["band gap: r²SCAN+DMFT at 600 K, paramagnetic"], "in_general": "Dynamical mean-field theory solves open d shells' density–density repulsion by quantum Monte Carlo, without magnetic order, spin–orbit coupling or correlations between atoms. It starts from DFT, with a fixed U lowering anions' p levels. U is from linear response (±0.5 eV), and J 70% of the atom's. Gaps are mostly within 1 eV of measurement (Fe₂O₃'s is nearly doubled), γ within about threefold. Some Mott insulators stay metallic. Its bands are r²SCAN's, or PBEsol's if that loop fails, lets a d count run away or loses a high spin. In our tests its gaps on r²SCAN's and PBEsol's bands differed by up to about 0.8 eV, either way. On r²SCAN's its γ was lower in 9 of 10 metals, typically by 15%, and so further below measurement in 8. On r²SCAN's bands over a third of the high-spin oxides of Mn, Fe and Co didn't settle, and so got no values. On PBEsol's, the fluoride MnF₂'s gap is 2 to 4 eV too narrow. Quantum ESPRESSO gives the bands and U. TRIQS gives the orbitals and lattice sums, and w2dynamics the Monte Carlo, which TRIQS repeats. Our own scripts run the loop, fit the self-energy, and derive gaps, masses and γ.", "caveats": ["A broad band may give none, though it holds many states. The gap is found from a self-energy that is continued from imaginary frequencies, so gaps that differ by under about 0.4 eV may differ only by noise.", "Hund's coupling, the double counting and the use of a U on anions were chosen here to suit measured gaps, masses and heat capacities, perhaps including this crystal's."]}, "values": {"paramagnet's_state_by_DMFT_(insulator_semimetal_bad_metal_damped_metal_or_Fermi_liquid)": "insulator", "paramagnet's_gap_by_DMFT_in_eV": 0.7, "magnetic_ions'_share_of_the_states_at_the_poorer_edge_of_the_gap_by_DMFT_taken_as_0_if_there_is_no_gap_or_a_wide_band_sets_it_in_%": 0, "mass_enhancement_by_DMFT": null, "electronic_heat_capacity_coefficient_γ_by_DMFT_per_formula_unit_in_mJ/(mol_K²)": null, "paramagnet's_largest_lasting_local_moment_along_one_axis_by_DMFT_in_μB": 0.0, "largest_instantaneous_local_moment_along_one_axis_by_DMFT_in_μB": 1.57}, "structure": {"cell": {"a": 14.634, "b": 7.666, "c": 6.409, "beta": 92.4}, "sites": [["K", "4i", 0.1909, 0, 0.8391], ["Mo", "4i", 0.3768, 0, 0.3616], ["Mo", "8j", 0.0604, 0.2399, 0.2665], ["O", "4g", 0, 0.2442, 0], ["O", "4i", 0.0374, 0, 0.2942], ["O", "4i", 0.2763, 0, 0.4856], ["O", "4i", 0.3481, 0, 0.102], ["O", "4i", 0.4609, 0, 0.6943], ["O", "8j", 0.0826, 0.2634, 0.5861], ["O", "8j", 0.1702, 0.2348, 0.1993]], "relaxed_in": "r²SCAN+U (U = 2.7 eV on Mo)", "starting_structure": "a measured one from the Crystallography Open Database"}, "notes_on_the_results": {"notes": ["DFT+DMFT of the paramagnet at 600 K, by w2dynamics and TRIQS on Quantum ESPRESSO's r²SCAN bands without spin (with a GGA's pseudopotentials). The p levels are lowered by a fixed U, from linear response in other compounds: 8 eV on O. The d shells have U from linear response in PBEsol and J at 70% of the free atom's: 3.9 and 0.53 eV for Mo2. Those of Mo1 have too few states just above or just below the Fermi level to count as open, and were left as bands.", "The paramagnet is an insulator, with a gap of 0.7 eV, where the bands have a gap of 0.7 eV. In their nearest 0.5 eV, the main bodies of states are 88% Mo2 d on the filled side and 70% Mo2 d on the empty one.", "Mo2's d shell holds 3.28 electrons with its share of the bonds (3.40 in the bands), and that number fluctuates by ±1.13. Electrons in each orbital, lowest level first (x lies along a, and z at right angles to a and b): dyz 0.91; mixed 0.65; dxy 0.64; mixed 0.51; mixed 0.57.", "Mo2's moment is 1.57 μB at any instant, as a root mean square along one axis, and 0.03 μB of that lasts rather than being screened. Its d states peak at about −8.1, −0.6, +1.2 and +5.6 eV from the middle of the gap. Peaks that lie over 1 eV away are rough, and may merge. A broad band may give none, though it holds many states. The gap is found from a self-energy that is continued from imaginary frequencies, so gaps that differ by under about 0.4 eV may differ only by noise."]}, "run_times": {"this_calculation": ["Quantum ESPRESSO, DFPT@PBEsol linear-response Hubbard U with its ground state (26 atoms, 1 perturbed atom, coarse k- and q-meshes): 6.8 min on 16 vCPUs (AMD EPYC)."]}}